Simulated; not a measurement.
{"formula": "V2Ni3Si", "space_group": "R-3m", "property": "plasma frequency and Fermi velocity", "method": {"name": "r²SCAN", "program": "The DFT code and BoltzTraP2 26.3.1", "known_error": "In our tests on 28 metals, its plasma frequencies missed the measured ones by 13% in the median and were mostly too high, most of all in the magnets Fe and FeSn, at 1.7 and 2.6 times the measured."}, "notes": ["BoltzTraP2 interpolated the bands from 396 irreducible k-points. The sums over the Fermi surface are at 300 K, without spin–orbit coupling. The plasma frequency is Drude's, unscreened. All electrons are taken to have one mean free path λ, which isn't calculated. Correlations that make electrons heavier are left out.", "These are the figures of the magnetic order that is given, and can change much with that order.", "The remaining notes are on the crystal's structure and ground state.", "r²SCAN can give a metal moments that are too large, or that the real one lacks, and can choose the wrong order.", "r²SCAN's large moments on V made several metals' volumes over 5% too large in our tests."], "structure": {"cell": {"a": 4.692, "c": 11.091}, "sites": [["V", "6c", 0, 0, 0.3772], ["Ni", "9d", 0.5, 0, 0.5], ["Si", "3a", 0, 0, 0]], "relaxed_in": "r²SCAN", "starting_structure": "a calculated one from the Alexandria database"}, "values": {"plasma_frequency_eV": 2.68, "rms_fermi_velocity_1e5_m_per_s": 1.81, "resistivity_times_mean_free_path_1e-16_ohm_m2": 13.7, "lowest_plasma_frequency_eV": 1.53, "highest_plasma_frequency_eV": 3.09, "resistivity_times_mean_free_path_along_best_axis_1e-16_ohm_m2": 10.6, "resistivity_times_mean_free_path_along_worst_axis_1e-16_ohm_m2": 34.1}, "ground_state": {"method": "r²SCAN", "program": "dft", "energy_above_hull_meV_per_atom": 0, "magnetic_order": "antiferromagnetic"}, "notes_on_the_results": {"notes": ["The plasma frequency is 3.09 eV in the ab plane and 1.53 along c, with a root mean square of 2.68. On their own k-mesh, these sums have 0.99 states per eV and atom at the Fermi level.", "The resistivity times λ is 10.6 × 10⁻¹⁶ Ω m² in the ab plane and 34.1 along c, with a harmonic mean of 13.7."]}, "run_times": {"this_property": ["r²SCAN single point with band energies, 5 runs (12 atoms, 864 k-points, spin-polarised): from 21 s (bands at 58 k-points) to 39 s (bands at 320 k-points) on 16 vCPUs (AMD EPYC), summing to 2.5 min.", "BoltzTraP2, band interpolation and Boltzmann transport, 3 runs (12 atoms, 14 bands): from 7 s (58 irreducible k-points) to 9 s (396 irreducible k-points) on 4 vCPUs (AMD EPYC), summing to 23 s.", "Together these used 41 vCPU-minutes."]}}